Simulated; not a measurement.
{"formula": "HfSi", "space_group": "Pnma", "property": "relaxed structure and ground state", "method": {"name": "B3LYP", "program": "dft", "in_general": "The crystal is relaxed with density functional theory in a plane-wave PAW code, using B3LYP, a hybrid functional that was fitted to molecules, with a fifth of exact exchange, with spin. DFT starts from a learned potential's guess (PET-MAD or PET-OMat) where that lies near the starting structure, and from the starting structure too where the guess goes far. A few collinear magnetic orders are tried wherever a moment survives, and the relaxation keeps the starting symmetry unless such an order lowers it. All this is at 0 K, for perfectly ordered crystals, without zero-point energy, spin–orbit coupling, a Hubbard U or long-range dispersion forces. Here r²SCAN relaxes each crystal first and searches its magnetic orders. B3LYP then relaxes it again on a coarser k-mesh, and its energy is corrected to the usual mesh by the change that r²SCAN shows between the two. In HSE06, where we tested it, that leaves an error of about 2 meV per atom in an insulator, and up to 20 in a metal. Where both functionals give a crystal no moments and a gap of over 0.15 eV, and r²SCAN shows that the coarser mesh displaces its structure, that is corrected in the same way."}, "notes": ["B3LYP began from r²SCAN's result, and ran on a coarser k-mesh. Its energy is corrected to the usual mesh by the change that r²SCAN shows between the two, which in a metal leaves it uncertain by 5 to 20 meV per atom."], "values": {"volume_Å3_per_atom": 17.45, "density_g_per_cm3": 9.83, "formation_energy_eV_per_atom": -0.652, "band_gap_eV": 0.0, "magnetic_order": "none"}, "structure": {"cell": {"a": 6.967, "b": 3.805, "c": 5.267}, "sites": [["Hf", "4c", 0.1764, 0.25, 0.1262], ["Si", "4c", 0.044, 0.25, 0.6425]], "relaxed_in": "B3LYP", "starting_structure": "a measured one from the Crystallography Open Database", "before_relaxation": {"space_group": "Pnma", "cell": {"a": 6.889, "b": 3.772, "c": 5.223}, "sites": [["Hf", "4c", 0.178, 0.25, 0.124], ["Si", "4c", 0.04, 0.25, 0.63]]}}, "measured": ["Measured at an unlisted temperature: a = 6.889 Å, b = 3.772 Å and c = 5.223 Å (Russian Metallurgy, page 128, 1969; COD 1538648). The relaxed volume is 2.9% larger. In the measured cell, the relaxed fractional coordinates put every atom within 0.08 Å of its measured place."], "notes_on_the_results": {"notes": ["Relaxed HfSi: space group Pnma, 8 atoms in the primitive cell, 17.45 Å³ per atom, 9.83 g/cm³", "Neighbours: Hf has 7 Si at 2.71 to 2.93 Å and 6 Hf (2 at 3.38 and 4 at 3.41 Å). Si has 2 Si at 2.50 Å and 7 Hf at 2.71 to 2.93 Å.", "Formation energy: −0.652 eV per atom, from hcp Hf (space group P6_3/mmc) and Si (space group Fd-3m).", "Magnetism: no moments. No lower state with moments came from a search in r²SCAN.", "r²SCAN had relaxed the crystal to 16.92 Å³ per atom.", "Band gap (B3LYP): none, so it is a metal."]}, "run_times": {"this_calculation": ["r²SCAN single point, 7 runs (8 atoms): from 10 s (72 k-points, spin-polarised) to 59 s (630 k-points) on 4 vCPUs, summing to 2.7 min.", "r²SCAN relaxation, 2 runs (8 atoms): 8 s (280 k-points, 6 steps) and 9 s (630 k-points, 3 steps) on 16 vCPUs (AMD EPYC).", "B3LYP relaxation (8 atoms, 108 k-points, 6 steps): 5.1 min on 16 vCPUs (AMD EPYC).", "Together these used 97 vCPU-minutes."]}}